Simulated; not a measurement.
{"formula": "Ge5F12", "space_group": "P2_1/c", "property": "orbital make-up of the electronic states", "method": {"name": "r²SCAN+rVV10, with Löwdin's projections of the states", "program": "our DFT code", "known_error": "In our tests on 61 crystals, our DFT code and VASP agreed within 0.05 eV on a centre and 1 point on a share nine times in ten, but another choice of orbitals often changes a share by 10 to 60% of itself, and typically moves a centre by 0.1 eV, or by 0.3 for an early metal's d and 0.7 for a metal's p."}, "notes": ["Our DFT code projects the states on free atoms' orbitals, made orthogonal by Löwdin's method, and our own script averages over energy, so counts and shares are approximate.", "A shell's centre is the mean energy of the middle 80% of its filled states, over all its element's atoms, and its marks are the means around their 10% and 90% points. Its count includes its share of the bonds, so a formally empty shell has one too.", "What a shell has below the lowest energy that is counted, as in the 2s bands of N, O and F, is left out, so its count can be short.", "Energies are from the valence-band top, and states are counted down to −12 eV, or −17 for Ge 4s. A shell may have gaps between its marks, so its centre is a mean and needn't be a level. Weight in a distant band can pull a mark far out, and the centre too.", "The shares of the highest filled and the lowest empty state are means over any states that are degenerate with them. Those within 0.3 eV can differ, since a flatter band nearby can outweigh that state.", "The rest of the states lies in shells that aren't named, such as most elements' outer s, or in no orbital, as between the atoms.", "The remaining notes are on the crystal's structure and ground state.", "The gap of a halide in r²SCAN+rVV10 is typically 25 to 35% too narrow, by our tests."], "caution": "The crystal's structure or ground state is in some doubt; see the notes after the results.", "values": {"filled_shells": {"Ge 4s": {"electrons_per_atom": 1.5, "centre_eV": -4.03, "lower_mark_eV": -8.7, "upper_mark_eV": -0.2}, "Ge 4p": {"electrons_per_atom": 0.9, "centre_eV": -3.89, "lower_mark_eV": -6.5, "upper_mark_eV": -0.4}, "F 2p": {"electrons_per_atom": 5.6, "centre_eV": -3.97, "lower_mark_eV": -6.7, "upper_mark_eV": -2.5}}, "shares_within_0.3_eV_of_the_valence_band_top_percent": {"Ge 4s": 48, "F 2p": 34, "Ge 4p": 17, "the rest": 1}, "shares_within_0.3_eV_of_the_conduction_band_bottom_percent": {"Ge 4p": 63, "Ge 4s": 13, "F 2p": 13, "the rest": 11}, "shares_of_the_highest_filled_state_percent": {"Ge 4s": 49, "F 2p": 33, "Ge 4p": 17, "the rest": 1}, "shares_of_the_lowest_empty_state_percent": {"Ge 4p": 62, "Ge 4s": 14, "F 2p": 12, "the rest": 12}}, "structure": {"cell": {"a": 8.325, "b": 7.559, "c": 7.678, "beta": 93.79}, "sites": [["Ge", "2a", 0, 0, 0], ["Ge", "4e", 0.2014, 0.0624, 0.62], ["Ge", "4e", 0.3981, 0.6368, 0.6718], ["F", "4e", 0.0471, 0.1343, 0.1836], ["F", "4e", 0.1394, 0.6661, 0.5887], ["F", "4e", 0.1654, 0.1035, 0.8895], ["F", "4e", 0.3347, 0.5617, 0.8809], ["F", "4e", 0.3482, 0.6204, 0.2339], ["F", "4e", 0.3744, 0.2113, 0.6608]], "relaxed_in": "r²SCAN+rVV10", "starting_structure": "a measured one from the Crystallography Open Database"}, "ground_state": {"method": "r²SCAN+rVV10", "program": "our DFT code", "energy_above_hull_meV_per_atom": 6, "magnetic_order": "none"}, "notes_on_the_results": {"notes": ["The remaining notes are on the crystal's structure and ground state.", "Its volume ends 6% smaller than in the measured structure from which it began, which is beyond the usual error."]}, "run_times": {"this_property": ["Our DFT code, r²SCAN+rVV10 single point with density of states (34 atoms, 48 k-points, 448-point k-mesh for the density of states): 72 s on 16 vCPUs (AMD EPYC)."]}}